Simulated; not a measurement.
{"formula": "ZnP4O11", "space_group": "P2_1/c", "property": "refractive index and optical absorption", "method": {"name": "r²SCAN by independent particles, moved to HSE06's gap, without excitons, local fields, phonons or spin–orbit coupling", "program": "dft", "known_error": "In our tests on 54 crystals with direct gaps over 1.2 eV, it missed the refractive index measured below the gap by 3% on average, while Abbe numbers were about a quarter too high, and absorption near the edge was often only half the measured."}, "notes": ["The onsets share the error of HSE06's gap. In our tests on 19 crystals other than halides to which it gave over 6 eV, HSE06 missed the measured gap, mostly an edge of absorption, by 0.65 eV on average, and was usually too narrow.", "The remaining notes are on the crystal's structure and ground state.", "The gap in r²SCAN is typically 20 to 30% too narrow, by our tests."], "values": {"refractive_index_at_long_wavelengths": 1.57, "electronic_permittivity": 2.47, "refractive_index_at_589_nm": 1.58, "refractive_index_at_589_nm_by_polarisation": {"along b": 1.56, "nearly perpendicular to the ab plane": 1.58, "at 8° from a": 1.6}, "birefringence_at_long_wavelengths": 0.034, "birefringence_at_589_nm": 0.035, "abbe_number": 80, "onset_of_direct_absorption_at_1_per_μm_eV": 7.94, "onset_above_band_gap_eV": 0.9, "onset_of_direct_absorption_at_10_per_μm_eV": 8.86, "direct_absorption_at_589_nm_per_μm": 0, "efficiency_of_an_ideal_solar_cell_0.5_μm_thick_by_direct_absorption_percent": 0.0}, "structure": {"cell": {"a": 5.328, "b": 22.305, "c": 7.438, "beta": 110.21}, "sites": [["Zn", "4e", 0.006, 0.114, 0.3694], ["P", "4e", 0.3058, 0.072, 0.8105], ["P", "4e", 0.321, 0.6784, 0.5544], ["P", "4e", 0.3884, 0.6953, 0.9685], ["P", "4e", 0.3996, 0.0356, 0.2062], ["O", "4e", 0.0703, 0.0756, 0.6371], ["O", "4e", 0.0845, 0.6551, 0.4036], ["O", "4e", 0.1763, 0.6839, 0.0494], ["O", "4e", 0.214, 0.0448, 0.3108], ["O", "4e", 0.229, 0.0455, 0.9789], ["O", "4e", 0.2506, 0.6939, 0.736], ["O", "4e", 0.3416, 0.5663, 0.2509], ["O", "4e", 0.3601, 0.1615, 0.4777], ["O", "4e", 0.4272, 0.1359, 0.881], ["O", "4e", 0.4462, 0.5367, 0.7027], ["O", "4e", 0.4621, 0.7339, 0.5013]], "relaxed_in": "r²SCAN", "starting_structure": "a measured one from the Crystallography Open Database"}, "ground_state": {"method": "r²SCAN", "program": "dft", "energy_above_hull_meV_per_atom": 0, "magnetic_order": "none"}, "notes_on_the_results": {"notes": ["Every transition is moved up by 1.26 eV, which makes the least direct gap 7.10 eV, as in HSE06. The band gap in HSE06 is 7.04 eV, and without phonons nothing is absorbed between the two.", "The transition across r²SCAN's least direct gap, at Γ, is forbidden or nearly so: its Kane energy 2|p|²/m is under 0.01 eV. The first transition at that point whose mean Kane energy is 1 eV or more lies 0.90 eV higher.", "Direct absorption that is under 1 per μm, but can still matter in a thick piece, begins at the least direct gap of 7.10 eV.", "Some polarisation reaches 1 per μm at 7.88 eV, and at 8.03 eV all of them do, a spread of 0.15 eV. The first polarisation lies at 9° from c and the last nearly perpendicular to the bc plane, 88° apart.", "Up to 14 eV, the mean ε₂, smoothed, has a peak of 3.1 at 11.0 eV."]}, "run_times": {"this_property": ["HSE06 single point with band energies (64 atoms, 10 k-points, bands at 6 k-points): 68 s on 32 vCPUs (AMD EPYC).", "r²SCAN single point with independent-particle optics, 2 runs (64 atoms, 24 k-points): 45 s (1 k-point for the optics, 126 empty bands) and 24 min (193 empty bands) on 16 vCPUs (AMD EPYC).", "Together these used 7.3 vCPU-hours."]}}